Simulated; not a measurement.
{"formula": "Sr7Al4Ge9", "space_group": "Fmm2", "property": "electric field gradients and quadrupole couplings", "method": {"name": "r²SCAN", "program": "dft", "known_error": "In our tests on 74 crystals, 83 quadrupole couplings of various elements lay typically 10% from the measured ones, and within 25% four times in five, though small ones can be far off."}, "notes": ["The gradients are for atoms at rest. Vzz is the tensor's principal value of largest size. A coupling is the size of eQVzz/h, for the isotope's tabulated quadrupole moment Q (Stone, IAEA, INDC(NDS)-0833, 2021). A site's number counts its element's sites in the structure's order."], "caution": "Some of these results are doubtful; see the notes after them.", "structure": {"cell": {"a": 9.799, "b": 25.198, "c": 8.459}, "sites": [["Sr", "4a", 0, 0, 0], ["Sr", "8b", 0.25, 0.25, 0.0762], ["Sr", "16e", 0.2212, 0.1029, 0.3329], ["Al", "8c", 0, 0.0608, 0.6327], ["Al", "8c", 0, 0.1994, 0.8331], ["Ge", "4a", 0, 0, 0.385], ["Ge", "8c", 0, 0.14, 0.062], ["Ge", "8c", 0, 0.1561, 0.5788], ["Ge", "8c", 0, 0.2029, 0.3139], ["Ge", "8d", 0.2013, 0, 0.6103]], "relaxed_in": "r²SCAN", "starting_structure": "a guess, made by putting other elements into another crystal's structure, and relaxing or resizing it with learned potentials"}, "values": {"sites": {"Sr1": {"Vzz_1e21_V_per_m2": -4.85, "asymmetry": 0.81, "isotope": "87Sr", "quadrupole_coupling_size_MHz": 35.8, "highest_NQR_line_MHz": 5.63}, "Sr2": {"Vzz_1e21_V_per_m2": 1.17, "asymmetry": 0.35, "isotope": "87Sr", "quadrupole_coupling_size_MHz": 8.66, "highest_NQR_line_MHz": 1.43}, "Sr3": {"Vzz_1e21_V_per_m2": -1.59, "asymmetry": 0.84, "isotope": "87Sr", "quadrupole_coupling_size_MHz": 11.7, "highest_NQR_line_MHz": 1.84}, "Al1": {"Vzz_1e21_V_per_m2": 0.89, "asymmetry": 0.03, "Vzz_axis": "at 86° to its shortest bond (to Ge)", "isotope": "27Al", "quadrupole_coupling_size_MHz": 3.15, "highest_NQR_line_MHz": 0.945}, "Al2": {"Vzz_1e21_V_per_m2": 2.25, "asymmetry": 0.61, "Vzz_axis": "along a", "isotope": "27Al", "quadrupole_coupling_size_MHz": 7.98, "highest_NQR_line_MHz": 2.25}, "Ge1": {"Vzz_1e21_V_per_m2": -12.2, "asymmetry": 0.83, "isotope": "73Ge", "quadrupole_coupling_size_MHz": 58.0, "highest_NQR_line_MHz": 9.11}, "Ge2": {"Vzz_1e21_V_per_m2": 12.9, "asymmetry": 0.19, "isotope": "73Ge", "quadrupole_coupling_size_MHz": 61.1, "highest_NQR_line_MHz": 10.1}, "Ge3": {"Vzz_1e21_V_per_m2": 8.72, "asymmetry": 0.23, "isotope": "73Ge", "quadrupole_coupling_size_MHz": 41.3, "highest_NQR_line_MHz": 6.86}, "Ge4": {"Vzz_1e21_V_per_m2": 9.13, "asymmetry": 0.57, "isotope": "73Ge", "quadrupole_coupling_size_MHz": 43.3, "highest_NQR_line_MHz": 7.02}, "Ge5": {"Vzz_1e21_V_per_m2": 12.2, "asymmetry": 0.36, "isotope": "73Ge", "quadrupole_coupling_size_MHz": 57.8, "highest_NQR_line_MHz": 9.54}}}, "ground_state": {"method": "r²SCAN", "program": "dft", "energy_above_hull_meV_per_atom": 38, "magnetic_order": "none"}, "notes_on_the_results": {"notes": ["By Löwdin's projections, Al1's p orbital along the axis of Vzz holds 0.73 electrons, and the two across it 0.67 each on average; Al2's p orbital along the axis of Vzz holds 0.75 electrons, and the two across it 0.69 each on average. These counts move charge from anions to cations, so they compare only between sites with like neighbours, and to about 0.03 electron. In our tests an imbalance of under 0.2 electron followed the gradient poorly.", "At Sr1, Sr2, Sr3, Ge1, Ge2, Ge3, Ge4 and Ge5, a coarser mesh of k-points may change the gradient by up to a quarter, or by 0.04 × 10²¹ V/m² where it is small.", "Where the asymmetry is near 1, Vzz's sign and axis say little."]}, "run_times": {"this_property": ["r²SCAN single point with electric field gradients, 2 runs (20 atoms): 23 s (189 k-points) and 30 s (384 k-points) on 16 vCPUs (AMD EPYC).", "r²SCAN single point (20 atoms, 189 k-points): 39 s on 16 vCPUs (AMD EPYC).", "Together these used 25 vCPU-minutes."]}}